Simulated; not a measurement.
{"formula": "Cr2MnGeN", "space_group": "I4/mcm", "property": "orbital make-up of the electronic states", "method": {"name": "r²SCAN, with Löwdin's projections of the states", "program": "our DFT code", "known_error": "In our tests on 61 crystals, our DFT code and VASP agreed within 0.05 eV on a centre and 1 point on a share nine times in ten, but another choice of orbitals often changes a share by 10 to 60% of itself, and typically moves a centre by 0.1 eV, or by 0.3 for an early metal's d and 0.7 for a metal's p."}, "notes": ["Our DFT code projects the states on free atoms' orbitals, made orthogonal by Löwdin's method, and our own script averages over energy, so counts and shares are approximate.", "A shell's centre is the mean energy of the middle 80% of its filled states, over all its element's atoms, and its marks are the means around their 10% and 90% points. Its count includes its share of the bonds, so a formally empty shell has one too.", "What a shell has below the lowest energy that is counted, as in the 2s bands of N, O and F, is left out, so its count can be short.", "Energies are from the Fermi level, and states are counted down to −12 eV, or −17 for Ge 4s. A shell may have gaps between its marks, so its centre is a mean and needn't be a level. Weight in a distant band can pull a mark far out, and the centre too.", "Densities of states are of both spins, and are converged to about 5%, except beside narrow peaks and in dips. Those at the Fermi level are averaged over about 0.1 eV, so beside a steep edge they take in its tail.", "The rest of the states lies in shells that aren't named, such as most elements' outer s, or in no orbital, as between the atoms. Most metals' empty p shells aren't projected on, so their neighbours' counts and shares take in part of that weight.", "The remaining notes are on the crystal's structure and ground state.", "r²SCAN can give a metal moments that are too large, or that the real one lacks, and can choose the wrong order.", "r²SCAN puts the magnetic metals Cr, Fe and Co too low in energy beside many of their compounds, so this crystal's energy above the hull may be too high."], "structure": {"cell": {"a": 5.381, "c": 8.27}, "sites": [["Cr", "8h", 0.1833, 0.6833, 0], ["Mn", "4a", 0, 0, 0.25], ["Ge", "4b", 0, 0.5, 0.25], ["N", "4c", 0, 0, 0]], "relaxed_in": "r²SCAN", "starting_structure": "a calculated one, made by putting other elements into a structure from the Materials Project or the Crystallography Open Database and relaxing it with the learned potential PET-OMat"}, "values": {"filled_shells": {"Cr 3d": {"electrons_per_atom": 5.0, "centre_eV": -2.19, "lower_mark_eV": -5.9, "upper_mark_eV": -0.4}, "Mn 3d": {"electrons_per_atom": 5.6, "centre_eV": -2.94, "lower_mark_eV": -5.5, "upper_mark_eV": -0.9}, "Ge 4s": {"electrons_per_atom": 1.4, "centre_eV": -9.46, "lower_mark_eV": -10.5, "upper_mark_eV": -4.1}, "Ge 4p": {"electrons_per_atom": 3.2, "centre_eV": -3.59, "lower_mark_eV": -6.1, "upper_mark_eV": -1.0}, "N 2p": {"electrons_per_atom": 4.2, "centre_eV": -5.97, "lower_mark_eV": -7.2, "upper_mark_eV": -3.2}}, "states_at_the_fermi_level_per_eV_per_atom": 0.52, "mean_states_per_eV_per_atom_in_ranges_from_the_fermi_level": {"−1.5 to 0 eV": 0.82, "−0.3 to 0 eV": 0.59, "0 to 0.3 eV": 0.46, "0 to 1.5 eV": 0.55}, "shares_at_the_fermi_level_percent": {"Cr 3d": 67, "Mn 3d": 17, "Ge 4p": 8, "N 2p": 3, "the rest": 5}, "states_at_the_fermi_level_per_eV_per_atom_of_its_element": {"Cr 3d": 0.87, "Mn 3d": 0.45, "Ge 4s": 0.012, "Ge 4p": 0.21, "N 2p": 0.066}}, "ground_state": {"method": "r²SCAN", "program": "our DFT code", "energy_above_hull_meV_per_atom": 88, "magnetic_order": "ferrimagnetic"}, "notes_on_the_results": {"notes": ["Within 1.5 eV of the Fermi level the density of states, per eV and atom and averaged over about 0.1 eV, is highest (1.01) at −1.00 eV. It stays above half of that from −2.88 to +0.08 eV, which reaches beyond those 1.5 eV. Within 1.5 eV of the Fermi level it is lowest (0.29) at +0.45 eV."]}, "run_times": {"this_property": ["Our DFT code, r²SCAN single point with density of states (10 atoms, 9×9×9 k-mesh, 16×16×16 k-mesh for the density of states, spin-polarised): 28 s on 16 vCPUs (AMD EPYC)."]}}